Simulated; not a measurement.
{"formula": "BaMoO4", "space_group": "I4_1/a", "property": "relaxed structure and ground state", "method": {"name": "B3LYP", "program": "dft", "in_general": "The crystal is relaxed with density functional theory in a plane-wave PAW code, using B3LYP, a hybrid functional that was fitted to molecules, with a fifth of exact exchange, with spin. DFT starts from a learned potential's guess (PET-MAD or PET-OMat) where that lies near the starting structure, and from the starting structure too where the guess goes far. A few collinear magnetic orders are tried wherever a moment survives, and the relaxation keeps the starting symmetry unless such an order lowers it. All this is at 0 K, for perfectly ordered crystals, without zero-point energy, spin–orbit coupling, a Hubbard U or long-range dispersion forces. Here r²SCAN relaxes each crystal first and searches its magnetic orders. B3LYP then relaxes it again on a coarser k-mesh, and its energy is corrected to the usual mesh by the change that r²SCAN shows between the two. In HSE06, where we tested it, that leaves an error of about 2 meV per atom in an insulator, and up to 20 in a metal. Where both functionals give a crystal no moments and a gap of over 0.15 eV, and r²SCAN shows that the coarser mesh displaces its structure, that is corrected in the same way."}, "values": {"volume_Å3_per_atom": 17.43, "density_g_per_cm3": 4.72, "formation_energy_eV_per_atom": -2.793, "band_gap_eV": 5.93, "least_direct_gap_eV": 5.93, "magnetic_order": "none"}, "structure": {"origin_choice": 2, "cell": {"a": 5.682, "c": 12.956}, "sites": [["Ba", "4a", 0, 0.25, 0.125], ["Mo", "4b", 0, 0.25, 0.625], ["O", "16f", 0.1161, 0.0183, 0.701]], "relaxed_in": "B3LYP", "starting_structure": "a measured one from the Crystallography Open Database", "before_relaxation": {"space_group": "I4_1/a", "origin_choice": 2, "cell": {"a": 5.585, "c": 12.829}, "sites": [["Ba", "4a", 0, 0.25, 0.125], ["Mo", "4b", 0, 0.25, 0.625], ["O", "16f", 0.1146, 0.0217, 0.7]]}}, "measured": ["Measured at 298 K: a = 5.585 Å and c = 12.829 Å (Nogueira et al., Journal of Applied Crystallography, 2013; COD 2300459). The relaxed volume is 4.5% larger. In the measured cell, the relaxed fractional coordinates put every atom within 0.03 Å of its measured place."], "notes_on_the_results": {"notes": ["Relaxed BaMoO₄: space group I4_1/a, 12 atoms in the primitive cell, 17.43 Å³ per atom, 4.72 g/cm³", "Neighbours: Ba has 8 O (4 at 2.80 and 4 at 2.84 Å) [BaO₈ triangular dodecahedron]. Mo has 4 O at 1.77 Å [MoO₄ tetrahedron]. O has 1 Mo at 1.77 Å and 2 Ba at 2.80 and 2.84 Å.", "Formation energy: −2.793 eV per atom, from bcc Ba (space group Im-3m), bcc Mo (space group Im-3m) and O₂ molecules.", "Magnetism: no moments.", "r²SCAN had relaxed the crystal to 16.76 Å³ per atom.", "Band gap (B3LYP): 5.93 eV, direct, at Γ. On this structure r²SCAN's gap is 4.53 eV, and direct."]}, "run_times": {"this_calculation": ["r²SCAN single point, 4 runs (12 atoms): from 3 s (16 k-points) to 42 s (4×4×4 k-mesh, spin-polarised) on 4 vCPUs (Intel Xeon), summing to 78 s.", "r²SCAN relaxation (12 atoms, 4×4×4 k-mesh, 5 steps): 18 s on 4 vCPUs (Intel Xeon).", "B3LYP relaxation (12 atoms, 16 k-points, 6 steps): 67 s on 16 vCPUs (Intel Xeon).", "r²SCAN single point with band energies, 2 runs (12 atoms, 4×4×4 k-mesh): 4 s (bands at 3 k-points) and 26 s (bands at 44 k-points) on 4 vCPUs (Intel Xeon).", "B3LYP single point with band energies (12 atoms, 32 k-points, bands at 1 k-point): 26 s on 16 vCPUs (Intel Xeon).", "Together these used 33 vCPU-minutes."]}}